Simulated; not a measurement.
{"formula": "ZrSiO4", "space_group": "I4_1/a", "property": "vacancy", "of": {"defect": "O vacancy", "charge": 0}, "method": {"name": "r²SCAN supercell, relaxed in a fixed cell", "program": "dft", "known_error": "In 25 pure metals the vacancy's energy was 0.3 eV from the measured one on average and up to 1.1 eV off, and O's in twelve oxides 0.8 eV and up to 1.9; no alloy or metallic compound was checked, and of magnetic compounds only two oxides, whose O vacancies were 0.3 and 0.9 eV too high."}, "notes": ["It is in a supercell of 108 atoms that repeats every 10.5 Å.", "In the compound the chemical potential of O is at most its element's, and wherever it is lower, the vacancy costs less by as much.", "Only the neutral defect was calculated, though in a crystal with a gap a charged one may cost less.", "The remaining notes are on the crystal's structure and ground state.", "The measured crystal that matches it was made under high pressure, and may be only metastable at normal pressure.", "A real form can lie above another if it is made at high pressure or temperature. DFT can also misrank two forms, as r²SCAN puts rutile above anatase, and hcp Co above bcc.", "The gap in r²SCAN is typically 20 to 30% too narrow, by our tests."], "values": {"formation_energy_with_its_atom_put_in_its_element_eV": 6.17, "the_same_with_no_atom_moved_eV": 6.47, "element_as": "O₂ molecules", "change_of_net_moment_muB": 0.0}, "structure": {"origin_choice": 2, "cell": {"a": 4.739, "c": 10.534}, "sites": [["Zr", "4a", 0, 0.25, 0.125], ["Si", "4b", 0, 0.25, 0.625], ["O", "16f", 0.1569, 0.0087, 0.2977]], "relaxed_in": "r²SCAN", "starting_structure": "a measured one from the Crystallography Open Database"}, "ground_state": {"method": "r²SCAN", "program": "dft", "energy_above_hull_meV_per_atom": 69, "magnetic_order": "none"}, "notes_on_the_results": {"notes": ["Relaxing moves the nearest atom, Si, by 0.20 Å inwards.", "The crystal's gap in r²SCAN is 4.75 eV, and the vacancy leaves 2.0 electrons in it, about 1.7 eV above the valence band. Its empty levels lie down to about 0.2 eV under the conduction band.", "A learned potential (PET-OMat) gave DFT its first guess, and found no other low minimum by pushing the atoms around this vacancy.", "The remaining notes are on the crystal's structure and ground state.", "The crystal lies 69 meV per atom above another structure of this formula, a measured one (COD 9005518) in space group I4_1/amd."]}, "run_times": {"this_property": ["The learned potential PET-OMat, relaxations of a supercell with a vacancy (107 atoms, 1 defect position): 76 s on 16 vCPUs (Intel Xeon).", "r²SCAN relaxation in a fixed cell, 2 runs (2×2×2 k-mesh): 48 s (108 atoms, 4 steps) and 57 s (107 atoms, 7 steps) on 16 vCPUs (AMD EPYC).", "r²SCAN single point, 4 runs (107 atoms): from 34 s (2×2×2 k-mesh) to 85 s (3×3×3 k-mesh) on 16 vCPUs (AMD EPYC), summing to 4.2 min.", "r²SCAN single point, 2 runs (12 atoms): 6 s (72 k-points) and 8 s (243 k-points) on 4 vCPUs (AMD EPYC).", "Together these used 1.9 vCPU-hours.", "Its runs, timed or not, include those on the perfect crystal, but not any shared ones behind its element's energy."]}}